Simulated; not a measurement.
{"formula": "Rb2LiCmBr6", "space_group": "Fm-3m", "property": "relaxed structure and formation energy", "method": {"name": "r²SCAN+rVV10", "program": "dft", "known_error": "On compounds of Pa to Cm in our tests, with or without rVV10, it missed over 50 measured formation enthalpies by 0.07 to 0.08 eV per atom and 147 volumes by 2.2% on average."}, "notes": ["DFT took every step of the relaxation. No distortion of lower symmetry was looked for, except any that an order of spins or orbitals brings, so the crystal may be unstable against one.", "The values with spin–orbit coupling rest on a further run, with no atom moved and the spins started along c. All the others leave it out. With Pa to Cm we haven't tested the coupling's effect on the formation energy against measurement, and it can differ much between functionals and between programs.", "The hull is built from a list of measured and predicted phases of these elements, in the same method. Most of those were relaxed by a learned potential and then loosely by DFT, which in a few left the potential's cell as it was.", "In our tests the cohesive energies of Th to Cm missed by up to 1 eV per atom.", "The density takes Cm's mass number as 247.", "Our list of phases has no other structure of this formula, so none was compared.", "Nearly all the compounds of Cm from which the hull is built are copies of like elements' compounds, so a missing competing phase is likelier than usual.", "Curium has no stable isotope, so this crystal is radioactive.", "The gap of a halide in r²SCAN+rVV10 is typically 25 to 35% too narrow, by our tests.", "With spin–orbit coupling a gap in r²SCAN+rVV10 is usually too narrow, so it needn't be nearer the real one than the gap without.", "r²SCAN+rVV10 can choose the wrong magnetic order, or give one to a crystal that really has none."], "caution": "Some of these results are doubtful; see the notes after them.", "structure": {"cell": {"a": 10.965}, "sites": [["Rb", "8c", 0.25, 0.25, 0.25], ["Li", "4a", 0, 0, 0], ["Cm", "4b", 0.5, 0.5, 0.5], ["Br", "24e", 0.2431, 0, 0]], "relaxed_in": "r²SCAN+rVV10", "before_relaxation": {"source": "a guess, made by putting other elements into another crystal's structure, with its cell estimated from like compounds, by learned potentials and a fit to DFT's volumes", "space_group": "Fm-3m", "cell": {"a": 11.11}, "sites": [["Rb", "8c", 0.25, 0.25, 0.25], ["Li", "4a", 0, 0, 0], ["Cm", "4b", 0.5, 0.5, 0.5], ["Br", "24e", 0.2457, 0, 0]]}}, "values": {"formation_energy_eV_per_atom": -1.977, "energy_above_hull_meV_per_atom": 37, "cohesive_energy_eV_per_atom": 3.61, "band_gap_eV": 3.6, "gap_is_direct": false, "least_direct_gap_eV": 3.7, "density_g_per_cm3": 4.56, "volume_Å3_per_atom": 32.96, "magnetic_order": "ferromagnetic", "kind_of_order_is_decided_in_this_method": false, "net_moment_μB_per_formula_unit": 7.0, "formation_energy_with_spin_orbit_eV_per_atom": -1.967, "band_gap_with_spin_orbit_eV": 3.31, "dimensions_of_bonding": 3, "is_polar": false, "nearest_neighbours_Å": {"Li–Br": 2.67, "Cm–Br": 2.82, "Rb–Br": 3.88}, "neighbours": {"Rb": "12 Br at 3.88 Å [RbBr₁₂ cuboctahedron]", "Li": "6 Br at 2.67 Å [LiBr₆ octahedron]", "Cm": "6 Br at 2.82 Å [CmBr₆ octahedron]", "Br": "1 Li at 2.67 Å, 1 Cm at 2.82 Å and 4 Rb at 3.88 Å"}}, "notes_on_the_results": {"notes": ["Another state ties with parallel spins, which are shown by convention.", "Through its 6 Br, Li shares corners with 6 Cm. Through its 6 Br, Cm shares corners with 6 Li. That count leaves out Rb.", "The formation energy is relative to bcc Rb, bcc Li, antiferromagnetic distorted double hcp Cm and solid Br₂.", "The relaxed crystal is itself among the listed phases, one built by analogy with a form of Rb₂LiYBr₆.", "The magnetic order is undecided, since the lowest states are too close to rank with confidence. The spins lie 7.8 Å or more apart and hardly couple, so they would be paramagnetic at all but the lowest temperatures.", "The band gap runs from the top of the valence bands at a point near k = (0.28, 0.28, 0.06) in the majority spin to the bottom of the conduction bands at Γ in the other. At their nearest, the two edges' k-points lie 0.23 Å⁻¹ apart. The least direct gap within one spin lies at Γ. Here k is in the reciprocal axes of the conventional cell.", "The lowest mixture of other formulas isn't listed, since one of its compounds is held out so that predictions can be checked on it. It counts in the hull as any other does."]}, "run_times": {"relaxation_and_ground_state": ["r²SCAN+rVV10 single point, 3 runs (10 atoms, spin-polarised): from 22 s (3×3×3 k-mesh, light settings) to 34 s (3×3×3 k-mesh) on 4 vCPUs (Intel Xeon), summing to 84 s.", "r²SCAN+rVV10 single point, 2 runs (20 atoms, 32 k-points, spin-polarised, light settings): 15 to 16 s each on 16 vCPUs (Intel Xeon).", "r²SCAN+rVV10 relaxation (10 atoms, 3×3×3 k-mesh, spin-polarised, 6 steps): 2.1 min on 4 vCPUs (Intel Xeon).", "r²SCAN+rVV10 relaxation, 3 runs (spin-polarised, 2 steps): from 15 s (10 atoms, 5×5×5 k-mesh) to 53 s (20 atoms, 64 k-points) on 16 vCPUs (Intel Xeon), summing to 92 s.", "r²SCAN+rVV10 single point with band energies, 2 runs (10 atoms, 128 k-points, spin-polarised): 16 s (bands at 21 k-points) and 17 s (bands at 13 k-points) on 16 vCPUs (Intel Xeon).", "r²SCAN+rVV10 single point with band energies (10 atoms, 3×3×3 k-mesh, bands at 10 k-points, spin-polarised): 40 s on 4 vCPUs (Intel Xeon).", "r²SCAN+rVV10+SOC single point with band energies, 2 runs (10 atoms, 3×3×3 k-mesh): 63 s (bands at 10 k-points) and 2.4 min (with a search for the band edges over many further k-points) on 16 vCPUs (Intel Xeon).", "Together these used 1.9 vCPU-hours."]}}